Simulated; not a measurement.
{"formula": "Li2Tl2MgF6", "space_group": "R-3m", "property": "relaxed structure and formation energy", "method": {"name": "r²SCAN", "program": "our DFT code", "known_error": "On oxides and halides in our tests, it missed measured formation enthalpies by 0.07 eV per atom and volumes by 1% on average. Its competing phases and elements may have used any of our builds. Put on one zero, their energies agreed within 0.13 meV per atom in nine of ten, but about one magnetic run in fifty ended in another state."}, "notes": ["A learned potential took the relaxation's first steps, and DFT finished it. No distortion of lower symmetry was looked for, except any that an order of spins or orbitals brings, so the crystal may be unstable against one.", "The values with spin–orbit coupling rest on a further run, with no atom moved. All the others leave it out. In our tests on six compounds, our DFT code and VASP differed by 0.01 eV per atom on average in the coupling's effect on the formation energy.", "The hull is built from a list of measured and predicted phases of these elements, in the same method. Most of those were relaxed by a learned potential and then loosely by DFT, which in a few left the potential's cell as it was.", "Without spin–orbit coupling, which lowers free atoms of Tl, Pb, Bi and Po, the cohesive energy is too high.", "The formation energy is relative to bcc Li, hcp Tl, hcp Mg and F₂ molecules.", "Our list of phases has no other structure of this formula, so none was compared.", "Without spin–orbit coupling, the gap in r²SCAN of a halide of Tl or Pb is typically about 10% too narrow.", "With spin–orbit coupling a gap in r²SCAN is usually too narrow, so it needn't be nearer the real one than the gap without."], "values": {"formation_energy_eV_per_atom": -2.825, "energy_above_hull_meV_per_atom": 71, "cohesive_energy_eV_per_atom": 4.13, "band_gap_eV": 4.85, "gap_is_direct": true, "least_direct_gap_eV": 4.85, "density_g_per_cm3": 5.92, "volume_Å3_per_atom": 14.3, "magnetic_order": "none", "formation_energy_with_spin_orbit_eV_per_atom": -2.79, "band_gap_with_spin_orbit_eV": 4.62, "least_direct_gap_with_spin_orbit_eV": 4.62, "dimensions_of_bonding": 3, "is_polar": false, "nearest_neighbours_Å": {"Li–F": 1.78, "Mg–F": 2.0, "Tl–F": 2.74}, "neighbours": {"Li": "3 F at 1.78 Å, 1 Li at 2.99 Å and 1 Tl at 3.06 Å [LiF₃ trigonal plane]", "Tl": "9 F (3 at 2.74 and 6 at 3.00 Å) and 1 Li at 3.06 Å [3 more F at 3.57 Å]", "Mg": "6 F at 2.00 Å [MgF₆ octahedron]", "F": "1 Li at 1.78 Å, 1 Mg at 2.00 Å and 3 Tl (1 at 2.74 and 2 at 3.00 Å)"}, "shortest_distances_of_other_pairs_Å": {"Tl–Mg": 3.44, "Li–Mg": 3.57, "Tl–Tl": 3.71}, "lowest_mixture_of_other_formulas": [{"formula": "Tl2MgF4", "space_group": "I4/mmm", "share_of_atoms": 0.636, "formation_energy_eV_per_atom": -2.738, "structure_is_from": "OQMD"}, {"formula": "LiF", "space_group": "Fm-3m", "share_of_atoms": 0.364, "formation_energy_eV_per_atom": -3.171, "structure_is_from": "the Materials Project"}], "energy_above_that_mixture_meV_per_atom": 71}, "structure": {"cell": {"a": 5.837, "c": 16}, "sites": [["Li", "6c", 0, 0, 0.4065], ["Tl", "6c", 0, 0, 0.2153], ["Mg", "3a", 0, 0, 0], ["F", "18h", 0.1575, 0.8425, 0.0758]], "relaxed_in": "r²SCAN", "before_relaxation": {"source": "a calculated one from the Alexandria database", "space_group": "R-3m", "cell": {"a": 5.943, "c": 16.476}, "sites": [["Li", "6c", 0, 0, 0.4056], ["Tl", "6c", 0, 0, 0.2129], ["Mg", "3a", 0, 0, 0], ["F", "18h", 0.1572, 0.8428, 0.0747]]}}, "notes_on_the_results": {"notes": ["Through its 3 F, Li shares edges with 3 Tl, and corners with 3 Tl and 3 Mg. Through its 9 F, Tl shares faces with 3 Tl and 1 Mg, edges with 3 Li and 3 Mg, and corners with 3 Li and 6 Tl. Through its 6 F, Mg shares faces with 2 Tl, edges with 6 Tl, and corners with 6 Li.", "No moments survive from a start with parallel spins.", "The band gap is direct, at the zone-boundary point k = (0, 0.5, 1). Here k is in the reciprocal axes of the conventional cell."]}, "run_times": {"relaxation_and_ground_state": ["The learned potential PET-MAD, first guess at the structure, which DFT may not use (11 atoms): 35 s on 4 vCPUs (AMD EPYC).", "Our DFT code, r²SCAN single point, 3 runs (11 atoms): from 4 s (50 k-points) to 9 s (320 k-points) on 4 vCPUs (Intel Xeon), summing to 21 s.", "Our DFT code, r²SCAN relaxation (11 atoms, 4×4×4 k-mesh, 8 steps): 11 s on 4 vCPUs (Intel Xeon).", "Our DFT code, r²SCAN single point with band energies, 2 runs (11 atoms, 4×4×4 k-mesh): 7 s (bands at 60 k-points) and 12 s (bands at 26 k-points) on 4 vCPUs (Intel Xeon).", "Our DFT code, r²SCAN+SOC single point with band energies (11 atoms, 50 k-points, bands at 11 k-points): 11 s on 4 vCPUs (Intel Xeon).", "Our DFT code, r²SCAN+SOC single point with band energies (11 atoms, 50 k-points, with a search for the band edges over many further k-points): 6 s on 16 vCPUs (Intel Xeon).", "Together these used 8.1 vCPU-minutes."]}}